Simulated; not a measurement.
{"formula": "FrCrP2S7", "space_group": "C2", "property": "refractive index and optical absorption", "method": {"name": "r²SCAN+rVV10 by independent particles, moved to HSE06's gap, without excitons, local fields, phonons or spin–orbit coupling", "program": "dft", "known_error": "We have no test on magnets, and in our tests on 54 other crystals with direct gaps over 1.2 eV, it missed the refractive index measured below the gap by 3% on average."}, "notes": ["In a magnet one shift for all transitions is crude, and those within an ion's own shell, which colour many such crystals, are missing.", "HSE06 can open a false gap in a magnetic chalcogenide, pnictide or intermetallic compound of V, Cr, Fe, Co or Ni that is really a metal, or make a real gap far too wide: in one of our tests three times the measured one.", "The onsets share the error of HSE06's gap. In our tests on 44 magnetic insulators of 3d metals, HSE06 missed the measured gap, mostly an edge of absorption, by 0.7 eV on average, and was usually too wide.", "The remaining notes are on the crystal's structure and ground state.", "Nearly all the compounds of Fr from which the hull is built are copies of like elements' compounds, so a missing competing phase is likelier than usual.", "Without a U, the gap in r²SCAN+rVV10 of a compound with moments on an open d shell can be several times too narrow.", "r²SCAN+rVV10 can choose the wrong magnetic order, or give one to a crystal that really has none."], "values": {"refractive_index_at_long_wavelengths": 2.23, "electronic_permittivity": 4.99, "refractive_index_at_589_nm": 2.34, "refractive_index_at_589_nm_by_polarisation": {"perpendicular to the ab plane": 2.21, "along b": 2.38, "along a": 2.44}, "birefringence_at_long_wavelengths": 0.18, "birefringence_at_589_nm": 0.23, "abbe_number": 14, "onset_of_direct_absorption_at_1_per_μm_eV": 3.16, "onset_above_band_gap_eV": 0.06, "onset_of_direct_absorption_at_10_per_μm_eV": 3.75, "direct_absorption_at_589_nm_per_μm": 0, "efficiency_of_an_ideal_solar_cell_0.5_μm_thick_by_direct_absorption_percent": 2.9}, "structure": {"cell": {"a": 8.615, "b": 9.529, "c": 6.861, "beta": 97.36}, "sites": [["Fr", "2a", 0, 0, 0], ["Cr", "2b", 0, 0.4118, 0.5], ["P", "4c", 0.1998, 0.7617, 0.5735], ["S", "2b", 0, 0.8948, 0.5], ["S", "4c", 0.1374, 0.588, 0.7118], ["S", "4c", 0.1593, 0.3841, 0.2377], ["S", "4c", 0.1832, 0.2402, 0.6619]], "relaxed_in": "r²SCAN+rVV10", "starting_structure": "a guess, made by putting other elements into another crystal's structure, with its cell estimated from like compounds, by learned potentials and a fit to DFT's volumes"}, "ground_state": {"method": "r²SCAN+rVV10", "program": "dft", "energy_above_hull_meV_per_atom": 0, "magnetic_order": "antiferromagnetic"}, "notes_on_the_results": {"notes": ["Every transition is moved up by 0.99 eV, which makes the least direct gap 3.16 eV, as in HSE06. The band gap in HSE06 is 3.11 eV, and without phonons nothing is absorbed between the two.", "The transition across r²SCAN+rVV10's least direct gap is weak: its Kane energy 2|p|²/m is 0.17 eV, as a mean over polarisations. The first transition at that point whose mean Kane energy is 1 eV or more lies 1.55 eV higher.", "Some polarisation reaches 1 per μm at 3.16 eV, and at 3.33 eV all of them do, a spread of 0.16 eV. The first polarisation lies along b and the last at 23° from c, 90° apart.", "Up to 10 eV, the mean ε₂, smoothed by 0.1 eV, has peaks of 5.0 at 5.1 eV and 5.0 at 7.1 eV.", "Sunlight (AM1.5G) offers 1.3 mA/cm² above the band gap of 3.11 eV, of which a film 500 nm thick on a mirror, with no reflection at its front, absorbs 1.1 by direct transitions. With only the radiative loss of a perfect absorber with that gap, a film's efficiency would be 2.9%."]}, "run_times": {"this_property": ["HSE06 single point with band energies (22 atoms, 8 k-points, bands at 5 k-points, spin-polarised): 38 s on 32 vCPUs (Intel Xeon).", "r²SCAN+rVV10 single point with independent-particle optics, 2 runs (22 atoms, 72 k-points, spin-polarised): 2.2 min (1 k-point for the optics, 49 empty bands) and 29 min (111 empty bands, k·p interpolation between the k-points) on 16 vCPUs (Intel Xeon).", "Together these used 8.6 vCPU-hours."]}}